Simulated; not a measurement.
{"material": "I-43d Cu₁₅Si₄(100) on Cmcm CaTi₂O₄(001)", "family": "joints between two conductors", "design": {"substrate": "CaTi2O4", "film": "Cu15Si4", "fit": 1}, "method": "One abrupt interface between two stoichiometric slabs in vacuum, at 0 K, with the film strained to the substrate. Indices are on the axes of each space group's standard setting. Each crystal was relaxed beforehand in r²SCAN+rVV10 in VASP. The learned potential PET-MAD ranked its faces and endings, and with D3 chose the arrangement, and but for magnetic metals and some other magnets set the film's thinning and inner displacements and each slab's far face, which DFT holds as they are. r²SCAN+rVV10 in our DFT code (PAW, 480 eV, dipole correction) relaxed up to 6 Å on each side of the interface, and the same atoms of each slab alone, for up to three pairs of endings. The values are those of the pair with the highest work of separation less the cost of its two cuts, which is the potential's less what the bare slabs gain in DFT.", "check_against_measurements": {"summary": "The works were compared with published values for 30 pairs. The 6 pairs of solid elements, whose values rest on estimated surface energies, were 0.27 J/m² off (root mean square), but the 24 of a metal on a carbide, nitride or boride, mostly measured as liquid drops and then raised by 28% (the median by which the solid metals' calculated surface energies exceed their liquids' measured surface tensions), were 1.3 J/m² too high on average, and their differences hardly beat predicting none (1.15 against 1.26 J/m²). The work functions of 41 faces, nearly all of elements, were 0.31 eV off, and 0.11 eV too low on average. Works between other compounds, and the distance, are unchecked. About a fifth of the library was added after this comparison: most of its magnets, ordered alloys and semimetals, every crystal of over 24 atoms, and those with Pr, Nd or a noble gas.", "properties": {"work of separation": {"bar": "missed, with an error in a change of 1.18 J/m², against a bar of 0.45 and 1.44 for predicting no change", "least_change_taken_as_resolved": "1.45 J/m²"}, "contact potential": {"bar": "missed, with an error in a change of 0.41 eV, against a bar of 0.30 and 0.82 for predicting no change", "least_change_taken_as_resolved": "0.45 eV"}}}, "warnings": ["Only those faces of Cu₁₅Si₄ that have small cells were tried, so it may have one of lower energy.", "Nothing tests how far the two crystals would react in time, or whether this interface could be grown. Other faces, endings or oxygen contents can give very different values."], "substrate": {"formula": "CaTi2O4", "space_group": "Cmcm", "lattice_lengths_A": [3.07, 9.7, 10.027], "face": "(001)", "cells_in_the_ending": 1, "outer_planes_before_relaxing": "CaO, O at 1.4 Å, Ti at 1.9 Å, O at 2.5 Å", "on_the_relaxed_bare_face": "each element's outermost atom lies at a depth of 0.0 Å for Ca, 0.1 Å for O and 1.8 Å for Ti", "bare_work_function_eV": 2.73}, "film": {"formula": "Cu15Si4", "space_group": "I-43d", "lattice_lengths_A": [9.591, 9.591, 9.591], "face": "(100)", "cells_in_the_ending": 1, "outer_planes_before_relaxing": "Cu, Cu₂Si₂ at 0.4 Å, Cu₄ at 1.0 Å, Cu₃ at 1.3 Å (the cut goes through a plane of Cu₂, and leaves it partly filled, with Cu)", "on_the_relaxed_bare_face": "each element's outermost atom lies at a depth of 0.0 Å for Cu and 0.1 Å for Si", "note": "The lattice lengths are the unstrained crystal's, and the bare levels the strained film's.", "bare_work_function_eV": 4.75}, "fit": "1 cell of Cu₁₅Si₄(100) on 6 of CaTi₂O₄(001), with [001] along [100], in 89.3 Å² and 221 atoms; the film is strained by +1.1% and −4.0% in the plane and +2.0% along its normal", "values": {"work_of_separation_J_per_m2": 1.76, "shortest_distance_across_A": 2.03, "contact_potential_eV": 2.02}, "standard_errors": {"contact_potential_eV": 0.03, "shortest_distance_across_A": 0.14}, "definitions": {"work_of_separation_J_per_m2": "The energy to part the interface into two relaxed slabs, with the film still strained.", "shortest_distance_across_A": "The shortest distance between an atom of the substrate and one of the film.", "contact_potential_eV": "The film's work function less the substrate's, on the bare faces that join.", "standard_errors": "Rough allowances for tied endings, a field in a slab, charge in r²SCAN's bands or a semimetal's gap on the k-mesh. They aren't statistical, and leave out the method's own error."}, "search": ["the learned potential PET-MAD, with D3's dispersion, relaxed 64 placings of 6 pairs of endings, and has a work of separation of 1.83 J/m² for this one", "CaTi₂O₄ ends, before relaxing and in one cell of its face, in CaO, O at 1.4 Å, Ti at 1.9 Å, O at 2.5 Å", "Cu₁₅Si₄ ends, before relaxing and in one cell of its face, in Cu, Cu₂Si₂ at 0.4 Å, Cu₄ at 1.0 Å, Cu₃ at 1.3 Å (the cut goes through a plane of Cu₂, and leaves it partly filled, with Cu)"], "other_endings": ["in the same DFT with Cu₁₅Si₄ ending in Cu₂Si₂, Cu₄ at 0.6 Å, Cu₃ at 0.9 Å, Cu₂ at 1.2 Å, which ranks 0.01 J/m² behind: contact potential +2.07 eV and work of separation 1.77 J/m², with a bare work function of 4.80 eV for Cu₁₅Si₄ and Si–O nearest across (its joined cell's furthest atom, of Cu, moved 1.24 Å; less sure, for a rearranged joined cell)", "in the same DFT with Cu₁₅Si₄ ending in Cu₂, Cu₂Si₂ at 0.4 Å, Cu₄ at 1.0 Å, Cu₃ at 1.3 Å, which ranks 0.09 J/m² behind: contact potential +2.01 eV and work of separation 1.68 J/m², with a bare work function of 4.74 eV for Cu₁₅Si₄ and Cu–O nearest across (its joined cell's furthest atom, of Cu, moved 1.27 Å; less sure, for a rearranged joined cell)", "another pair of endings ties with the first, in this ranking or in the potential's alone, so its values could have come first"], "bonding": "shortest distance across 2.03 Å (Cu–O, the film's atom first); contacts within 1.17 times their covalent radii and 0.7 Å of both atoms' shortest: Cu–O 2.2 per nm² at 2.03–2.10 Å, Cu–Ca 14.6 per nm² at 2.71–3.60 Å, Si–Ca 4.5 per nm² at 2.97–3.29 Å", "structure": {"cell_A": [[9.21, 0.0, 0.0], [0.0, 9.7, 0.0], [0.0, 0.0, 40.32]], "symbols": "O Ti O Ti O Ca O O Ti O Ti O Ca O O Ti O Ti O Ca O O Ti O Ti O Ca O O Ti O Ti O Ca O O Ti O Ti O Ca O O Ti O Ti O Ca O O Ti O Ti O Ca O O Ti O Ti O Ca O O Ti O Ti O Ca O O Ti O Ti O Ca O O Ti O Ti O Ca O O Ti O Ti O Ca O O Ti O Ti O Ca O O Ti O Ti O Ca O O Ti O Ti O Ca O O Ti O Ti O Ca O O Ti O Ti O Ca O Cu Cu Cu Si Si Cu Cu Cu Cu Cu Cu Cu Cu Cu Si Si Cu Cu Cu Cu Cu Cu Si Si Cu Cu Cu Cu Cu Cu Cu Cu Cu Si Si Cu Cu Cu Cu Cu Cu Si Si Cu Cu Cu Cu Cu Cu Cu Cu Cu Si Si Cu Cu Cu Cu Cu Cu Si Si Cu Cu Cu Cu Cu Cu Cu Cu Cu Si Si Cu Cu Cu Cu Cu Cu Si Si Cu Cu Cu Cu Cu Cu Cu Cu Cu Si Si Cu Cu Cu", "substrate_atoms": 126, "positions_from_the_learned_potential_A": [[3.07, 2.51, 6.62], [1.53, 1.38, 7.2], [9.21, 0.1, 7.7], [3.07, 3.7, 8.25], [1.53, 2.29, 8.81], [3.07, 1.14, 10.19], [3.07, 4.26, 10.15], [1.54, 2.26, 11.58], [3.07, 3.65, 12.01], [0.0, 0.0, 12.65], [1.54, 1.2, 13.29], [3.07, 2.59, 13.72], [1.54, 3.68, 15.16], [1.54, 0.59, 15.16], [3.07, 2.52, 16.55], [1.51, 1.2, 17.0], [9.2, 9.63, 17.53], [3.08, 3.64, 18.26], [1.5, 2.23, 18.73], [3.08, 1.06, 19.97], [3.07, 4.36, 19.85], [4.6, 7.36, 6.62], [3.07, 6.23, 7.2], [1.53, 4.95, 7.7], [4.61, 8.55, 8.25], [3.07, 7.14, 8.81], [4.61, 5.99, 10.19], [4.6, 9.1, 10.15], [3.07, 7.11, 11.58], [4.61, 8.5, 12.01], [1.54, 4.85, 12.65], [3.07, 6.05, 13.29], [4.61, 7.44, 13.72], [3.07, 8.53, 15.16], [3.07, 5.44, 15.16], [4.61, 7.42, 16.6], [3.07, 6.07, 17.01], [1.52, 4.81, 17.53], [4.65, 8.48, 18.35], [3.07, 7.09, 18.74], [4.61, 5.91, 20.17], [4.67, 9.16, 20.07], [6.14, 2.51, 6.62], [4.6, 1.38, 7.2], [3.07, 0.1, 7.7], [6.14, 3.7, 8.25], [4.6, 2.29, 8.81], [6.14, 1.14, 10.19], [6.14, 4.26, 10.15], [4.61, 2.26, 11.58], [6.14, 3.65, 12.01], [3.07, 0.0, 12.65], [4.61, 1.2, 13.29], [6.14, 2.59, 13.72], [4.61, 3.68, 15.16], [4.61, 0.59, 15.16], [6.15, 2.53, 16.55], [4.64, 1.2, 17.01], [3.08, 9.69, 17.65], [6.17, 3.61, 18.32], [4.66, 2.23, 18.73], [6.11, 1.2, 20.5], [6.18, 4.37, 19.9], [7.67, 7.36, 6.62], [6.14, 6.23, 7.2], [4.6, 4.95, 7.7], [7.68, 8.55, 8.25], [6.14, 7.14, 8.81], [7.68, 5.99, 10.19], [7.67, 9.1, 10.15], [6.14, 7.11, 11.58], [7.68, 8.5, 12.01], [4.61, 4.85, 12.65], [6.14, 6.05, 13.29], [7.68, 7.44, 13.72], [6.14, 8.53, 15.16], [6.14, 5.44, 15.16], [7.67, 7.4, 16.58], [6.17, 6.07, 17.01], [4.62, 4.81, 17.53], [7.68, 8.51, 18.4], [6.17, 7.08, 18.78], [7.69, 5.94, 20.37], [7.66, 9.36, 19.95], [9.21, 2.51, 6.62], [7.67, 1.38, 7.2], [6.14, 0.1, 7.7], [0.0, 3.7, 8.25], [7.68, 2.29, 8.81], [0.0, 1.14, 10.19], [9.21, 4.26, 10.15], [7.68, 2.26, 11.58], [0.0, 3.65, 12.01], [6.14, 0.0, 12.65], [7.68, 1.2, 13.29], [0.0, 2.59, 13.72], [7.68, 3.68, 15.16], [7.68, 0.59, 15.16], [9.2, 2.53, 16.55], [7.67, 1.2, 17.02], [6.15, 9.63, 17.54], [9.2, 3.62, 18.31], [7.67, 2.23, 18.76], [0.0, 1.23, 20.44], [9.19, 4.34, 19.92], [1.53, 7.36, 6.62], [9.21, 6.23, 7.2], [7.67, 4.95, 7.7], [1.54, 8.55, 8.25], [9.21, 7.14, 8.81], [1.54, 5.99, 10.19], [1.53, 9.1, 10.15], [0.0, 7.11, 11.58], [1.54, 8.5, 12.01], [7.68, 4.85, 12.65], [0.0, 6.05, 13.29], [1.54, 7.44, 13.72], [9.21, 8.53, 15.16], [0.0, 5.44, 15.16], [1.53, 7.41, 16.58], [9.18, 6.07, 17.0], [7.68, 4.78, 17.5], [1.51, 8.48, 18.32], [9.18, 7.08, 18.77], [1.52, 5.91, 20.16], [1.45, 9.19, 20.0], [4.7, 7.57, 33.7], [2.56, 8.86, 33.55], [4.59, 1.18, 33.5], [0.79, 0.68, 33.6], [6.32, 9.23, 33.49], [8.58, 8.62, 33.11], [7.77, 1.4, 33.27], [6.18, 3.38, 32.84], [0.84, 6.61, 32.85], [8.27, 4.81, 32.82], [6.83, 6.85, 32.81], [0.57, 2.85, 32.58], [2.22, 4.68, 32.36], [4.8, 5.33, 32.56], [3.95, 3.04, 32.1], [3.1, 6.97, 32.1], [4.43, 9.12, 31.83], [2.48, 1.17, 32.08], [6.0, 1.28, 31.53], [1.3, 8.66, 31.49], [7.05, 8.82, 31.17], [9.11, 0.9, 31.2], [7.77, 2.93, 31.17], [8.54, 6.92, 31.12], [0.23, 4.58, 30.73], [6.82, 5.25, 30.85], [2.16, 2.97, 30.44], [5.1, 7.03, 30.65], [3.64, 5.02, 30.4], [5.46, 3.3, 30.22], [1.61, 6.54, 30.25], [3.21, 8.38, 29.91], [3.91, 1.36, 30.06], [1.65, 0.54, 29.59], [5.45, 9.35, 29.54], [7.36, 1.19, 29.5], [8.94, 8.7, 29.53], [0.11, 2.53, 29.2], [6.98, 7.32, 29.15], [7.35, 3.9, 28.81], [8.97, 6.02, 28.78], [5.45, 5.42, 28.76], [1.64, 4.51, 28.72], [3.89, 3.64, 28.35], [3.17, 6.27, 28.35], [1.6, 8.2, 28.07], [5.47, 1.71, 28.07], [3.53, 0.1, 27.95], [2.04, 2.14, 27.82], [5.02, 7.77, 27.82], [6.86, 9.46, 27.53], [0.16, 0.45, 27.61], [8.55, 7.82, 27.16], [7.74, 2.11, 27.22], [9.14, 4.09, 27.08], [7.14, 5.82, 27.1], [1.16, 6.19, 26.74], [5.9, 3.74, 26.81], [2.53, 4.17, 26.43], [4.58, 5.78, 26.37], [3.14, 7.81, 26.32], [3.93, 2.06, 26.36], [4.72, 9.46, 25.77], [2.17, 0.44, 25.95], [6.55, 7.75, 25.72], [0.38, 2.08, 25.71], [8.17, 9.68, 25.45], [0.95, 8.16, 25.25], [6.2, 1.61, 25.49], [7.73, 3.49, 25.08], [8.47, 6.38, 25.1], [6.28, 5.35, 24.78], [0.77, 4.51, 24.81], [2.61, 6.08, 24.78], [4.59, 3.65, 24.78], [4.64, 7.36, 24.31], [2.45, 2.61, 24.56], [2.92, 9.03, 23.94], [4.77, 1.21, 23.51], [0.75, 0.52, 23.82], [6.23, 9.15, 23.76], [8.47, 8.54, 23.17], [7.63, 1.32, 23.38], [0.7, 6.58, 23.05], [6.32, 3.32, 22.99], [8.19, 4.9, 23.16], [6.73, 6.88, 23.06], [0.31, 2.81, 23.19], [2.23, 4.52, 22.89], [4.67, 5.31, 22.98], [4.03, 3.11, 22.4], [2.98, 6.9, 22.58], [4.47, 8.7, 22.06], [2.45, 1.41, 22.56], [1.58, 8.72, 21.95]], "relaxed_positions_A": [[3.07, 2.51, 6.62], [1.53, 1.38, 7.2], [9.21, 0.1, 7.7], [3.07, 3.7, 8.25], [1.53, 2.29, 8.81], [3.07, 1.14, 10.19], [3.07, 4.26, 10.15], [1.54, 2.26, 11.58], [3.07, 3.65, 12.01], [0.0, 0.0, 12.65], [1.54, 1.2, 13.29], [3.07, 2.59, 13.72], [1.54, 3.68, 15.16], [1.54, 0.59, 15.16], [3.07, 2.53, 16.56], [1.5, 1.2, 17.01], [9.17, 9.63, 17.51], [3.07, 3.68, 18.24], [1.48, 2.24, 18.72], [3.08, 1.09, 19.96], [3.05, 4.41, 19.83], [4.6, 7.36, 6.62], [3.07, 6.23, 7.2], [1.53, 4.95, 7.7], [4.61, 8.55, 8.25], [3.07, 7.14, 8.81], [4.61, 5.99, 10.19], [4.6, 9.1, 10.15], [3.07, 7.11, 11.58], [4.61, 8.5, 12.01], [1.54, 4.85, 12.65], [3.07, 6.05, 13.29], [4.61, 7.44, 13.72], [3.07, 8.53, 15.16], [3.07, 5.44, 15.16], [4.63, 7.43, 16.6], [3.07, 6.06, 17.01], [1.5, 4.8, 17.51], [4.65, 8.51, 18.35], [3.07, 7.12, 18.73], [4.6, 5.95, 20.17], [4.68, 9.18, 20.07], [6.14, 2.51, 6.62], [4.6, 1.38, 7.2], [3.07, 0.1, 7.7], [6.14, 3.7, 8.25], [4.6, 2.29, 8.81], [6.14, 1.14, 10.19], [6.14, 4.26, 10.15], [4.61, 2.26, 11.58], [6.14, 3.65, 12.01], [3.07, 0.0, 12.65], [4.61, 1.2, 13.29], [6.14, 2.59, 13.72], [4.61, 3.68, 15.16], [4.61, 0.59, 15.16], [6.16, 2.54, 16.55], [4.65, 1.2, 17.01], [3.08, 9.69, 17.63], [6.17, 3.62, 18.33], [4.67, 2.24, 18.73], [6.11, 1.24, 20.54], [6.19, 4.4, 19.9], [7.67, 7.36, 6.62], [6.14, 6.23, 7.2], [4.6, 4.95, 7.7], [7.68, 8.55, 8.25], [6.14, 7.14, 8.81], [7.68, 5.99, 10.19], [7.67, 9.1, 10.15], [6.14, 7.11, 11.58], [7.68, 8.5, 12.01], [4.61, 4.85, 12.65], [6.14, 6.05, 13.29], [7.68, 7.44, 13.72], [6.14, 8.53, 15.16], [6.14, 5.44, 15.16], [7.67, 7.42, 16.57], [6.17, 6.07, 17.0], [4.64, 4.8, 17.52], [7.67, 8.51, 18.41], [6.18, 7.09, 18.78], [7.69, 5.98, 20.38], [7.66, 9.37, 19.94], [9.21, 2.51, 6.62], [7.67, 1.38, 7.2], [6.14, 0.1, 7.7], [0.0, 3.7, 8.25], [7.68, 2.29, 8.81], [0.0, 1.14, 10.19], [9.21, 4.26, 10.15], [7.68, 2.26, 11.58], [0.0, 3.65, 12.01], [6.14, 0.0, 12.65], [7.68, 1.2, 13.29], [0.0, 2.59, 13.72], [7.68, 3.68, 15.16], [7.68, 0.59, 15.16], [9.19, 2.54, 16.55], [7.67, 1.21, 17.0], [6.17, 9.63, 17.52], [9.18, 3.64, 18.32], [7.67, 2.24, 18.76], [0.0, 1.25, 20.43], [9.18, 4.37, 19.92], [1.53, 7.36, 6.62], [9.21, 6.23, 7.2], [7.67, 4.95, 7.7], [1.54, 8.55, 8.25], [9.21, 7.14, 8.81], [1.54, 5.99, 10.19], [1.53, 9.1, 10.15], [0.0, 7.11, 11.58], [1.54, 8.5, 12.01], [7.68, 4.85, 12.65], [0.0, 6.05, 13.29], [1.54, 7.44, 13.72], [9.21, 8.53, 15.16], [0.0, 5.44, 15.16], [1.51, 7.42, 16.59], [9.17, 6.07, 17.0], [7.67, 4.78, 17.5], [1.49, 8.51, 18.31], [9.16, 7.09, 18.76], [1.52, 5.97, 20.17], [1.44, 9.2, 20.0], [4.7, 7.55, 33.76], [2.56, 8.84, 33.62], [4.59, 1.16, 33.56], [0.79, 0.66, 33.67], [6.32, 9.21, 33.56], [8.58, 8.6, 33.18], [7.76, 1.38, 33.34], [6.18, 3.36, 32.9], [0.84, 6.59, 32.92], [8.27, 4.79, 32.89], [6.83, 6.83, 32.87], [0.57, 2.83, 32.65], [2.21, 4.66, 32.42], [4.79, 5.31, 32.62], [3.94, 3.02, 32.17], [3.1, 6.95, 32.17], [4.43, 9.1, 31.9], [2.48, 1.15, 32.14], [6.0, 1.26, 31.59], [1.3, 8.64, 31.55], [7.04, 8.8, 31.24], [9.11, 0.88, 31.26], [7.77, 2.91, 31.23], [8.54, 6.9, 31.18], [0.23, 4.56, 30.79], [6.81, 5.23, 30.92], [2.16, 2.95, 30.5], [5.1, 7.01, 30.72], [3.64, 5.0, 30.46], [5.46, 3.28, 30.29], [1.61, 6.52, 30.32], [3.21, 8.36, 29.97], [3.91, 1.34, 30.13], [1.65, 0.52, 29.66], [5.45, 9.33, 29.6], [7.36, 1.17, 29.56], [8.93, 8.67, 29.6], [0.11, 2.51, 29.26], [6.98, 7.3, 29.22], [7.34, 3.88, 28.87], [8.96, 6.0, 28.84], [5.45, 5.4, 28.83], [1.64, 4.49, 28.78], [3.89, 3.62, 28.41], [3.17, 6.24, 28.41], [1.6, 8.18, 28.14], [5.46, 1.69, 28.13], [3.53, 0.08, 28.02], [2.04, 2.12, 27.88], [5.02, 7.74, 27.88], [6.85, 9.44, 27.58], [0.17, 0.43, 27.66], [8.56, 7.8, 27.21], [7.74, 2.09, 27.27], [9.13, 4.08, 27.14], [7.11, 5.82, 27.17], [1.18, 6.16, 26.79], [5.89, 3.73, 26.86], [2.52, 4.14, 26.47], [4.57, 5.76, 26.42], [3.13, 7.78, 26.36], [3.93, 2.05, 26.41], [4.74, 9.44, 25.83], [2.18, 0.42, 26.0], [6.59, 7.75, 25.74], [0.4, 2.07, 25.75], [8.17, 9.7, 25.49], [0.92, 8.14, 25.31], [6.21, 1.61, 25.54], [7.76, 3.5, 25.13], [8.47, 6.31, 25.17], [6.28, 5.34, 24.82], [0.79, 4.5, 24.82], [2.62, 6.06, 24.8], [4.56, 3.66, 24.81], [4.65, 7.32, 24.35], [2.46, 2.6, 24.58], [2.9, 8.97, 23.99], [4.7, 1.21, 23.66], [0.78, 0.5, 23.85], [6.22, 9.18, 23.78], [8.48, 8.53, 23.24], [7.67, 1.32, 23.41], [0.72, 6.56, 23.14], [6.32, 3.28, 23.08], [8.16, 4.89, 23.17], [6.76, 6.9, 23.12], [0.33, 2.81, 23.2], [2.28, 4.51, 22.92], [4.72, 5.27, 22.98], [4.06, 3.06, 22.36], [3.0, 6.88, 22.58], [4.46, 8.72, 22.11], [2.46, 1.39, 22.58], [1.59, 8.72, 21.97]], "largest_force_eV_per_A": 0.046}, "run_times": ["structure search with the learned potential PET-MAD and D3 (221 atoms): 651 s on 16 vCPUs (AMD EPYC).", "r²SCAN+rVV10 relaxation of a slab in our DFT code, 6 runs (95 to 221 atoms): 89 to 1,201 s each on 16 vCPUs (Intel Xeon).", "r²SCAN+rVV10 single point of a slab in our DFT code, 3 runs (221 atoms): 291 to 496 s each on 60 vCPUs (AMD EPYC, Intel Xeon).", "r²SCAN+rVV10 relaxation of a slab in our DFT code (126 atoms): 455 s on 16 vCPUs (Intel Xeon).", "r²SCAN+rVV10 single point of a slab in our DFT code (126 atoms): 351 s on 16 vCPUs (AMD EPYC).", "r²SCAN+rVV10 single point of a slab in our DFT code, 3 runs (95 atoms): 156 to 239 s each on 16 vCPUs (Intel Xeon)."]}